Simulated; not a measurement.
{"formula": "NaPb2InCl6", "space_group": "R3", "property": "Bader charges", "method": {"name": "r²SCAN+rVV10, with Bader's analysis of the density", "program": "our DFT code", "known_error": "In our tests on over 100 crystals, our DFT code's and VASP's mean charges of an element differed by 0.01 e in the median, and by about 0.3 e at most, in perchlorates, where our DFT code's match a calculation with all the electrons."}, "notes": ["A Bader charge is not an oxidation state: in a salt it's usually smaller, and in an alloy it also counts how the atoms share the space.", "Our own script averages the atoms' charges, and gives any maximum of the density on a bond between two like atoms of a non-metal or metalloid to those atoms.", "The values leave out spin–orbit coupling.", "The remaining notes are on the crystal's structure and ground state.", "Without spin–orbit coupling, the gap in r²SCAN+rVV10 of a halide of Tl or Pb is typically about 10% too narrow.", "With spin–orbit coupling a gap in r²SCAN+rVV10 is usually too narrow, so it needn't be nearer the real one than the gap without."], "caution": "The crystal's structure or ground state is in some doubt; see the notes after the results.", "values": {"mean_charges_e": {"Na": 0.89, "Pb": 1.33, "In": 0.79, "Cl": -0.72}, "mean_basin_volumes_Å3": {"Na": 9.9, "Pb": 25.6, "In": 31.4, "Cl": 32.7}}, "structure": {"cell": {"a": 7.657, "c": 17.155}, "sites": [["Na", "3a", 0, 0, 0], ["Pb", "3a", 0, 0, 0.2262], ["Pb", "3a", 0, 0, 0.7105], ["In", "3a", 0, 0, 0.4714], ["Cl", "9b", 0.0375, 0.3954, 0.2703], ["Cl", "9b", 0.0867, 0.7054, 0.7821]], "relaxed_in": "r²SCAN+rVV10", "starting_structure": "a calculated one from the Alexandria database"}, "ground_state": {"method": "r²SCAN+rVV10", "program": "our DFT code", "energy_above_hull_meV_per_atom": 70, "magnetic_order": "none"}, "notes_on_the_results": {"notes": ["The remaining notes are on the crystal's structure and ground state.", "The crystal's relaxation moved far from the starting structure."]}, "run_times": {"this_property": ["Our DFT code, r²SCAN+rVV10 single point with Bader charges (10 atoms, 5×5×5 k-mesh): 72 s on 4 vCPUs (Intel Xeon)."]}}